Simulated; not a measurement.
{"film": "amorphous HfSiO₄", "gas": "NH₃", "bond": "Si–O", "reaction": "Si–O + NH₃ → Si–NH₂ + H–O", "method": "Plane-wave PAW DFT in VASP 6.6.1, at Γ, in fixed periodic cells with one molecule and no spin. The learned potential PET-MAD, with D3(BJ), proposed paths from each bond's roomiest sides, chose the bonds that DFT repeats, and chose the optimiser's steps. r²SCAN+rVV10 converged every minimum and saddle on its own forces at 400 eV, and relaxed down both sides of each saddle. Vibrations, and the energies that an outcome or a doubt quotes, are also at those settings. The other energies are single points at those structures, at 600 eV and with harder PAW datasets for most non-metals, in r²SCAN+rVV10, r²SCAN, rev-vdW-DF2 and PBE0-D3(BJ), of which the last three may prefer other structures. The top and the products were also tried as a triplet and with opposed spins, in r²SCAN+rVV10.", "cells": "The film is modelled by 6 periodic cells, with no surface, which were chosen from 8 for a low energy, a wide gap and few dangling bonds. First the learned potential PET-MAD-S 1.6 quenched them from the melt at a median of about 70 K/ps, with springs to keep hot anions from pairing. r²SCAN, in an earlier build of our DFT code, then aged each by keeping whichever of over 100 local disturbances lowered it, and r²SCAN+rVV10 relaxed it to zero stress. This record uses 3 of them, with their atoms relaxed again in VASP.", "atoms_in_a_cell": {"Hf": 18, "O": 72, "Si": 18}, "check_against_measurements": "These reactions missed our check against the literature, which is thin, and covers only H₂O and H₂ at Si–O, Ge–O, Si–Si and Si–N. With zero-point energies, r²SCAN+rVV10's lowest energies of reaction were 0.5 to 1.6 eV under four measured enthalpies, in silica, a sodium silicate and amorphous silicon, with one sign right. That mean error of 1.1 eV, or 530% of their size, misses both our first mark of 35% and the looser 0.3 eV that replaced it. Looking afterwards, we found each measured value between our lowest and typical ones, so these quickly made cells' most strained bonds are probably weaker than those that such measurements see. Only two of three measured orders were right, as H₂ came out harder to free from silicon than from its nitride. Two barriers met their mark of 25% on average, which says little: H₂'s release from silicon was 36% too high, and SiO₂'s typical barrier for H₂O matched a value that a model only extrapolates from the growth of cracks.", "known_errors": "In 14 such reactions of small molecules, all four functionals put the top too low against CCSD(T), by 0.16 to 0.23 eV on average (12 to 18%). So their agreement doesn't bound the error, and a rate may be 10³ to 10⁴ times too high at 25 °C, though tunnelling would raise the true one. Their energies of reaction were 0.03 to 0.05 eV off (4 to 8%). At 26 bonds in films, none of them a sulphide or selenide, our second DFT code agreed in r²SCAN+rVV10 to about 0.01 eV (1 to 2%). So did a 2×2×2 mesh, but for In₂O₃ and silicon's Si–Si, where it was 0.05 to 0.08 eV higher (3 to 13%). The search can miss the molecule's lowest pose near a bond, which leaves a barrier too low. The rest is by the learned potential. In a cell twice as wide, tops moved by 0.05 eV on average (3%) and products by 0.08 eV (13%), mostly down. The choice of random bonds leaves a typical value unsure by about 0.2 eV (11% of a top, and 27% of an energy of reaction), and a lowest value depends on these cells' few most strained bonds. The search is less sure in a film with a metal. In three of six such cases, twice the effort found a top or products 0.3 to 0.4 eV lower (about half the lowest values' mean size). It moved medians by up to 0.4 eV (45% of their mean size) for H₂O, and by up to 1.9 eV (160%) for HBr in Al₂O₃, so a large molecule's typical values in a dense film mean little.", "definitions": "The molecule H–Y splits across one of the film's bonds M–X, to give M–Y and X–H. Here M is Si, X is O, and Y is the molecule's N. In a silicate X may have no second Si, so that the reaction there cuts no bridge between two Si. Energies over the free gas include the strain of making room in a cell of fixed volume, which a surface would spare, and which can outweigh the bonds' own energies in a dense film or for a large molecule. The molecule reacts alone, inside the film. A second molecule, a surface, a charge or a radical can lower the barrier greatly. Other reactions, as where H goes to an atom that isn't bonded to M, weren't searched, and may be easier or end lower. These products too may lie lower once they have moved further apart. The top is the path's highest saddle, and the barrier counts from the lowest minimum found before it, which is usually the intact molecule near the bond or bound to M. Its way through the film to that minimum isn't included, and may be the slower step. The potential also proposed other forms of the molecule and of the products near the path's two ends, and the ways between those and the path weren't followed. The energy of reaction is that of the products' lowest form found. Where the film relaxed lower once the gas was taken away, energies count from that. Rates are for one bond, by harmonic transition-state theory, with no tunnelling or back reaction. Only the molecule, M, X and X's own H vibrate, none more softly than 60 cm⁻¹. A prefactor goes with the barrier as given, and so holds the zero-point term. The rate at 1 bar is the rate once there times the chance that a molecule is there, in equilibrium with an ideal gas, and free energies have each gas at 1 bar. The film needn't last at these temperatures.", "search": "The cells have 217 such bonds. The potential searched 24 at random, and 24 more whose tops or products were their cell's lowest in a quicker look at the rest. At the random ones it found a saddle at 20, no path at 2, other bonds reacting too or instead at 1 and products that didn't last at 1. Those counts aren't DFT's. At each bond with a barrier the potential then tried eight more poses of the intact molecule, and any in which the film had moved far or settled was passed over. DFT relaxed the lowest if it looked likely to add at least 0.08 eV and a tenth to the barrier, beyond any lasting change of the film at the path's start. ", "summary_eV": {"the lowest top over the free gas": {"r²SCAN+rVV10": -0.09, "r²SCAN": 0.21, "rev-vdW-DF2": 0.13, "PBE0-D3(BJ)": -0.1, "note": "M and X stay bonded."}, "the barrier at the bond with the lowest top": {"r²SCAN+rVV10": 1.67, "r²SCAN": 1.68, "rev-vdW-DF2": 1.62, "PBE0-D3(BJ)": 1.68, "note": "M and X stay bonded."}, "the lowest energy of reaction": {"r²SCAN+rVV10": -0.66, "r²SCAN": -0.35, "rev-vdW-DF2": -0.54, "PBE0-D3(BJ)": -0.59}, "a typical top over the free gas": {"r²SCAN+rVV10": 1.49, "r²SCAN": 1.81, "rev-vdW-DF2": 1.58, "PBE0-D3(BJ)": 1.53, "note": "It's over 3 bonds. M and X stay bonded at 1 of them. A doubt at one of them: The path's stretches weren't all joined by saddles' own descents, so it may have a further hump. A doubt at one of them: The path's own end is only 0.06 eV under its top, so the way on to the products' lowest form may pass higher."}, "a typical barrier": {"r²SCAN+rVV10": 2.49, "r²SCAN": 2.49, "rev-vdW-DF2": 2.4, "PBE0-D3(BJ)": 2.46, "note": "It's over 3 bonds. M and X stay bonded at 1 of them. A doubt at one of them: The path's stretches weren't all joined by saddles' own descents, so it may have a further hump. A doubt at one of them: The path's own end is only 0.06 eV under its top, so the way on to the products' lowest form may pass higher."}, "a typical energy of reaction": {"r²SCAN+rVV10": 0.14, "r²SCAN": 0.46, "rev-vdW-DF2": 0.22, "PBE0-D3(BJ)": 0.19, "note": "It's over 3 bonds. M and X stay bonded at 1 of them. "}}, "methods_agree_on": {"the sign of the lowest energy of reaction": true, "the sign of a typical energy of reaction": true, "the order of the bonds' tops": true, "the order of their energies of reaction": true}, "bonds": [{"cell": 1, "atoms_M_and_X": [100, 30], "chosen_for": "being typical", "outcome": "The path has one saddle. The barrier counts from another minimum of the molecule's, which lies 1.07 eV under the path's start. The molecule rests on another atom than M, and the barrier includes its move from there, where it may split more easily. The products' lowest form is 0.99 eV under the path's own end.", "over_the_free_gas_and_the_bare_film_eV": {"before the top": {"r²SCAN+rVV10": -0.42, "r²SCAN": -0.1, "rev-vdW-DF2": -0.24, "PBE0-D3(BJ)": -0.39}, "top": {"r²SCAN+rVV10": 2.21, "r²SCAN": 2.55, "rev-vdW-DF2": 2.23, "PBE0-D3(BJ)": 2.24}, "products": {"r²SCAN+rVV10": 0.62, "r²SCAN": 0.94, "rev-vdW-DF2": 0.69, "PBE0-D3(BJ)": 0.62}}, "barrier_eV": {"r²SCAN+rVV10": 2.63, "r²SCAN": 2.65, "rev-vdW-DF2": 2.47, "PBE0-D3(BJ)": 2.64}, "r²SCAN+rVV10": {"zero-point_energies_to_add_eV": {"before the top": 0.18, "top": -0.01, "products": 0.14}, "top's_imaginary_wavenumber_with_the_rest_of_the_film_held_per_cm": 415, "bare_film": {"M's_neighbours_Å": "O 1.60, O 1.62, O 1.62, O 1.63", "X's_neighbours_Å": "Si 1.62, Si 1.62", "angles_at_X_from_M_degrees": [138], "distances_Å": {"M–X": 1.62}, "Bader_charges": {"M": 3.26, "X": -1.63}, "gap_at_Γ_eV": {"r²SCAN+rVV10": 4.64, "PBE0-D3(BJ)": 6.57}}, "before the top": {"distances_Å": {"M–X": 1.63, "M–Y": 3.42, "Y–H": 1.02, "X–H": 2.61}, "Bader_charges": {"M": 3.26, "X": -1.63, "Y": -1.28, "H": 0.47}, "Y's_neighbours_Å": "H 1.02, H 1.02, H 1.02, Hf 2.30", "other_bonds_changed": {"made": {"Hf–N(Y)": 1}}, "gap_at_Γ_eV": {"r²SCAN+rVV10": 4.66, "PBE0-D3(BJ)": 6.56}}, "top": {"distances_Å": {"M–X": 2.0, "M–Y": 1.85, "Y–H": 1.43, "X–H": 1.09}, "Bader_charges": {"M": 3.22, "X": -1.52, "Y": -1.55, "H": 0.62}, "other_bonds_changed": {"made": {"Hf–O": 1}, "parted": {"Hf–O": 1}}, "gap_at_Γ_eV": {"r²SCAN+rVV10": 4.05, "PBE0-D3(BJ)": 5.92}}, "products": {"distances_Å": {"M–X": 3.79, "M–Y": 1.79, "Y–H": 2.54, "X–H": 0.97}, "Bader_charges": {"M": 3.21, "X": -1.45, "Y": -1.66, "H": 0.67}, "Y's_neighbours_Å": "H 1.03, H 1.03, Si 1.79, Si 1.97", "other_bonds_changed": {"made": {"Hf–O": 1, "Hf–O(X)": 1, "Si–N(Y)": 1}, "parted": {"Hf–O": 1}}, "gap_at_Γ_eV": {"r²SCAN+rVV10": 4.9, "PBE0-D3(BJ)": 6.88}}, "atoms_about_M_at_the_top_Å": "Si(M) 0.00 0.00 0.00; O -0.56 1.04 1.11; O -0.76 0.14 -1.45; O 1.40 0.90 -0.28; N(Y) 0.83 -1.65 -0.14; O(X) -1.26 -1.37 0.73; H(H) -0.49 -2.00 0.29; H 1.27 -1.82 -1.05; H 1.56 -1.83 0.55; Si -0.28 0.59 -2.91; Si 2.90 0.43 -0.64; Si -1.65 -1.78 2.27; O -1.67 -0.40 3.11; O -3.52 0.46 1.25; O -0.68 -2.97 2.81; O -1.67 -4.13 0.22; O -3.16 -2.35 2.30", "rates": {"25 °C": {"log10_prefactor_per_s": 16.0, "log10_rate_once_there_per_s": -28.4, "log10_rate_at_1_bar_per_s": -32.1, "its_range_over_the_methods": [-37.9, -32.1], "free_energy_of_reaction_eV": 1.23}, "400 °C": {"log10_prefactor_per_s": 14.6, "log10_rate_once_there_per_s": -5.1, "log10_rate_at_1_bar_per_s": -11.5, "its_range_over_the_methods": [-14.1, -11.5], "free_energy_of_reaction_eV": 1.87}, "900 °C": {"log10_prefactor_per_s": 14.2, "log10_rate_once_there_per_s": 2.9, "log10_rate_at_1_bar_per_s": -4.3, "its_range_over_the_methods": [-5.8, -4.3], "free_energy_of_reaction_eV": 2.69}}}}, {"cell": 1, "atoms_M_and_X": [102, 82], "chosen_for": "being typical", "outcome": "The path has one saddle. The barrier counts from another minimum of the molecule's, which lies 1.03 eV under the path's start. The molecule rests on another atom than M, and the barrier includes its move from there, where it may split more easily.", "over_the_free_gas_and_the_bare_film_eV": {"before the top": {"r²SCAN+rVV10": -0.79, "r²SCAN": -0.47, "rev-vdW-DF2": -0.7, "PBE0-D3(BJ)": -0.63}, "top": {"r²SCAN+rVV10": 0.75, "r²SCAN": 1.07, "rev-vdW-DF2": 0.96, "PBE0-D3(BJ)": 0.81}, "products": {"r²SCAN+rVV10": -0.61, "r²SCAN": -0.29, "rev-vdW-DF2": -0.5, "PBE0-D3(BJ)": -0.55}}, "barrier_eV": {"r²SCAN+rVV10": 1.54, "r²SCAN": 1.53, "rev-vdW-DF2": 1.66, "PBE0-D3(BJ)": 1.45}, "r²SCAN+rVV10": {"zero-point_energies_to_add_eV": {"before the top": 0.13, "top": 0.0, "products": 0.15}, "top's_imaginary_wavenumber_with_the_rest_of_the_film_held_per_cm": 677, "bare_film": {"M's_neighbours_Å": "O 1.61, O 1.62, O 1.62, O 1.63", "X's_neighbours_Å": "Si 1.60, Si 1.62", "angles_at_X_from_M_degrees": [133], "distances_Å": {"M–X": 1.62}, "Bader_charges": {"M": 3.25, "X": -1.62}, "gap_at_Γ_eV": {"r²SCAN+rVV10": 4.64, "PBE0-D3(BJ)": 6.57}}, "before the top": {"distances_Å": {"M–X": 1.65, "M–Y": 4.25, "Y–H": 1.02, "X–H": 3.84}, "Bader_charges": {"M": 3.25, "X": -1.63, "Y": -1.25, "H": 0.48}, "Y's_neighbours_Å": "H 1.02, H 1.02, H 1.02, Hf 2.42", "other_bonds_changed": {"made": {"Hf–O": 4, "Hf–N(Y)": 1}, "parted": {"Hf–O": 2}}, "gap_at_Γ_eV": {"r²SCAN+rVV10": 4.51, "PBE0-D3(BJ)": 6.48}}, "top": {"distances_Å": {"M–X": 3.46, "M–Y": 1.76, "Y–H": 1.42, "X–H": 1.13}, "Bader_charges": {"M": 3.22, "X": -1.48, "Y": -1.57, "H": 0.61}, "other_bonds_changed": {"made": {"Hf–O": 2, "Hf–O(X)": 1}, "parted": {"O–Si": 1}}, "gap_at_Γ_eV": {"r²SCAN+rVV10": 4.71, "PBE0-D3(BJ)": 6.63}}, "products": {"distances_Å": {"M–X": 3.32, "M–Y": 1.81, "Y–H": 2.53, "X–H": 0.98}, "Bader_charges": {"M": 3.21, "X": -1.45, "Y": -1.68, "H": 0.66}, "Y's_neighbours_Å": "H 1.03, H 1.03, Si 1.81, Si 1.92", "other_bonds_changed": {"made": {"Hf–O(X)": 1, "Hf–O": 1, "Si–N(Y)": 1}}, "gap_at_Γ_eV": {"r²SCAN+rVV10": 4.58, "PBE0-D3(BJ)": 6.51}}, "atoms_about_M_at_the_top_Å": "Si(M) 0.00 0.00 0.00; O 0.97 0.71 -1.04; O -0.76 -1.19 -0.79; O 0.76 -0.29 1.40; N(Y) -1.22 1.11 0.62; H -1.08 2.06 0.28; H -1.21 1.17 1.64; H(H) -2.43 0.50 0.19; O(X) -3.41 0.48 -0.36; O -2.10 2.35 -1.92; Si -3.30 2.05 -0.83; O -2.64 -0.10 -3.09; O -3.41 -1.91 -1.55; O -3.31 3.21 0.25; Hf -4.75 -0.10 -2.10; O -4.68 2.02 -1.71", "rates": {"25 °C": {"log10_prefactor_per_s": 14.7, "log10_rate_once_there_per_s": -11.4, "log10_rate_at_1_bar_per_s": -11.4, "its_range_over_the_methods": [-13.4, -9.8], "free_energy_of_reaction_eV": 0.01}, "400 °C": {"log10_prefactor_per_s": 13.5, "log10_rate_once_there_per_s": 1.9, "log10_rate_at_1_bar_per_s": -1.0, "its_range_over_the_methods": [-3.3, -1.0], "free_energy_of_reaction_eV": 0.67}, "900 °C": {"log10_prefactor_per_s": 13.1, "log10_rate_once_there_per_s": 6.5, "log10_rate_at_1_bar_per_s": 1.6, "its_range_over_the_methods": [0.3, 1.6], "free_energy_of_reaction_eV": 1.51}}}, "doubts": ["Some of these results are doubtful; see the notes after them."], "notes_on_the_results": {"doubts": ["The path's stretches weren't all joined by saddles' own descents, so it may have a further hump."]}}, {"cell": 2, "atoms_M_and_X": [106, 62], "chosen_for": "low products", "outcome": "The path has 2 saddles.", "over_the_free_gas_and_the_bare_film_eV": {"before the top": {"r²SCAN+rVV10": -0.43, "r²SCAN": -0.12, "rev-vdW-DF2": -0.34, "PBE0-D3(BJ)": -0.37}, "top": {"r²SCAN+rVV10": 0.65, "r²SCAN": 0.96, "rev-vdW-DF2": 0.65, "PBE0-D3(BJ)": 0.72}, "products": {"r²SCAN+rVV10": -0.66, "r²SCAN": -0.35, "rev-vdW-DF2": -0.54, "PBE0-D3(BJ)": -0.59}}, "barrier_eV": {"r²SCAN+rVV10": 1.07, "r²SCAN": 1.08, "rev-vdW-DF2": 1.0, "PBE0-D3(BJ)": 1.09}, "r²SCAN+rVV10": {"zero-point_energies_to_add_eV": {"before the top": 0.16, "top": -0.03, "products": 0.12}, "top's_imaginary_wavenumber_with_the_rest_of_the_film_held_per_cm": 1033, "each_step's_start,_saddle_and_end_over_the_path's_start,_at_the_search's_settings,_eV": [[0.0, 1.06, 0.33], [0.33, 0.61, -0.22]], "bare_film": {"M's_neighbours_Å": "O 1.59, O 1.60, O 1.65, O 1.66", "X's_neighbours_Å": "Si 1.59, Hf 2.01", "angles_at_X_from_M_degrees": [103], "distances_Å": {"M–X": 1.59}, "Bader_charges": {"M": 3.23, "X": -1.45}, "gap_at_Γ_eV": {"r²SCAN+rVV10": 4.76, "PBE0-D3(BJ)": 6.71}}, "before the top": {"distances_Å": {"M–X": 1.66, "M–Y": 1.94, "Y–H": 1.02, "X–H": 2.38}, "Bader_charges": {"M": 3.23, "X": -1.42, "Y": -1.37, "H": 0.48}, "Y's_neighbours_Å": "H 1.02, H 1.02, H 1.03, Si 1.94", "gap_at_Γ_eV": {"r²SCAN+rVV10": 4.55, "PBE0-D3(BJ)": 6.51}}, "top": {"distances_Å": {"M–X": 1.79, "M–Y": 1.83, "Y–H": 1.4, "X–H": 1.14}, "Bader_charges": {"M": 3.22, "X": -1.4, "Y": -1.55, "H": 0.6}, "gap_at_Γ_eV": {"r²SCAN+rVV10": 4.23, "PBE0-D3(BJ)": 6.12}}, "products": {"distances_Å": {"M–X": 2.76, "M–Y": 1.73, "Y–H": 3.49, "X–H": 0.97}, "Bader_charges": {"M": 3.21, "X": -1.3, "Y": -1.63, "H": 0.63}, "Y's_neighbours_Å": "H 1.02, H 1.02, Si 1.73, Hf 2.32", "other_bonds_changed": {"made": {"Hf–O(X)": 1, "Hf–N(Y)": 1}}, "gap_at_Γ_eV": {"r²SCAN+rVV10": 4.73, "PBE0-D3(BJ)": 6.68}}, "atoms_about_M_at_the_top_Å": "Si(M) 0.00 0.00 0.00; O -0.76 0.43 -1.41; O 1.33 -0.90 -0.54; O -0.98 -1.45 0.14; O(X) 0.24 -0.16 1.77; N(Y) 0.56 1.68 0.48; H(H) 0.57 0.93 1.66; H -0.17 2.39 0.43; H 1.40 2.06 0.04; O -2.32 0.71 1.05; Hf -1.62 -0.78 2.29; Hf 0.53 -2.81 -0.81; O 3.21 1.78 -0.90; O -1.66 0.13 3.98; O 2.39 3.99 0.60", "rates": {"25 °C": {"log10_prefactor_per_s": 15.9, "log10_rate_once_there_per_s": -2.3, "log10_rate_at_1_bar_per_s": -5.4, "its_range_over_the_methods": [-10.7, -5.4], "free_energy_of_reaction_eV": -0.07}, "400 °C": {"log10_prefactor_per_s": 14.4, "log10_rate_once_there_per_s": 6.4, "log10_rate_at_1_bar_per_s": 0.4, "its_range_over_the_methods": [-2.0, 0.4], "free_energy_of_reaction_eV": 0.58}, "900 °C": {"log10_prefactor_per_s": 14.0, "log10_rate_once_there_per_s": 9.4, "log10_rate_at_1_bar_per_s": 2.6, "its_range_over_the_methods": [1.2, 2.6], "free_energy_of_reaction_eV": 1.38}}}}, {"cell": 3, "atoms_M_and_X": [96, 55], "chosen_for": "a low top", "outcome": "The path has one saddle. The molecule rests on another atom than M, and the barrier includes its move from there, where it may split more easily. M and X stay bonded in the products.", "over_the_free_gas_and_the_bare_film_eV": {"before the top": {"r²SCAN+rVV10": -1.77, "r²SCAN": -1.47, "rev-vdW-DF2": -1.49, "PBE0-D3(BJ)": -1.78}, "top": {"r²SCAN+rVV10": -0.09, "r²SCAN": 0.21, "rev-vdW-DF2": 0.13, "PBE0-D3(BJ)": -0.1}, "products": {"r²SCAN+rVV10": -0.33, "r²SCAN": -0.03, "rev-vdW-DF2": -0.17, "PBE0-D3(BJ)": -0.33}}, "barrier_eV": {"r²SCAN+rVV10": 1.67, "r²SCAN": 1.68, "rev-vdW-DF2": 1.62, "PBE0-D3(BJ)": 1.68}, "r²SCAN+rVV10": {"zero-point_energies_to_add_eV": {"before the top": 0.14, "top": 0.06, "products": 0.11}, "top's_imaginary_wavenumber_with_the_rest_of_the_film_held_per_cm": 92, "bare_film": {"M's_neighbours_Å": "O 1.59, O 1.62, O 1.62, O 1.65", "X's_neighbours_Å": "Si 1.59, Hf 1.96", "angles_at_X_from_M_degrees": [117], "distances_Å": {"M–X": 1.59}, "Bader_charges": {"M": 3.24, "X": -1.45}, "gap_at_Γ_eV": {"r²SCAN+rVV10": 4.79, "PBE0-D3(BJ)": 6.72}}, "before the top": {"distances_Å": {"M–X": 1.61, "M–Y": 3.11, "Y–H": 1.03, "X–H": 1.85}, "Bader_charges": {"M": 3.24, "X": -1.46, "Y": -1.32, "H": 0.48}, "Y's_neighbours_Å": "H 1.02, H 1.03, H 1.03, Hf 2.30", "other_bonds_changed": {"made": {"Hf–N(Y)": 1}}, "gap_at_Γ_eV": {"r²SCAN+rVV10": 4.9, "PBE0-D3(BJ)": 6.83}}, "top": {"distances_Å": {"M–X": 1.69, "M–Y": 2.45, "Y–H": 2.13, "X–H": 0.97}, "Bader_charges": {"M": 3.22, "X": -1.45, "Y": -1.46, "H": 0.69}, "other_bonds_changed": {"made": {"Hf–O": 1, "Hf–N(Y)": 1}, "parted": {"Hf–O": 1}}, "gap_at_Γ_eV": {"r²SCAN+rVV10": 4.18, "PBE0-D3(BJ)": 6.01}}, "products": {"distances_Å": {"M–X": 1.72, "M–Y": 1.93, "Y–H": 2.47, "X–H": 0.98}, "Bader_charges": {"M": 3.22, "X": -1.43, "Y": -1.56, "H": 0.69}, "Y's_neighbours_Å": "H 1.03, H 1.03, Si 1.93, Hf 2.17", "other_bonds_changed": {"made": {"Hf–O": 1, "Hf–N(Y)": 1}, "parted": {"Hf–O": 1}}, "gap_at_Γ_eV": {"r²SCAN+rVV10": 4.84, "PBE0-D3(BJ)": 6.79}}, "atoms_about_M_at_the_top_Å": "Si(M) 0.00 0.00 0.00; O -1.01 1.09 0.60; O -0.56 -0.96 -1.17; O(X) 1.65 0.32 -0.23; O 0.38 -0.93 1.37; H(H) 1.86 0.93 -0.95; N(Y) 0.05 1.70 -1.76; H 0.08 2.57 -1.21; Hf 2.65 -0.08 1.55; H 0.77 1.76 -2.49; Hf -1.72 0.86 -2.51; O 0.31 3.85 0.22; O -0.62 0.40 -4.16; O 4.08 1.09 1.06; O 3.39 -0.15 -3.21; O 4.00 1.92 -1.80", "rates": {"25 °C": {"log10_prefactor_per_s": 13.7, "log10_rate_once_there_per_s": -14.7, "log10_rate_at_1_bar_per_s": -14.7, "its_range_over_the_methods": [-14.8, -13.7], "free_energy_of_reaction_eV": 0.25}, "400 °C": {"log10_prefactor_per_s": 13.1, "log10_rate_once_there_per_s": 0.5, "log10_rate_at_1_bar_per_s": 0.5, "its_range_over_the_methods": [0.4, 0.9], "free_energy_of_reaction_eV": 0.89}, "900 °C": {"log10_prefactor_per_s": 12.9, "log10_rate_once_there_per_s": 5.7, "log10_rate_at_1_bar_per_s": 5.0, "its_range_over_the_methods": [3.7, 5.0], "free_energy_of_reaction_eV": 1.71}}}}, {"cell": 3, "atoms_M_and_X": [99, 49], "chosen_for": "being typical", "outcome": "The path has one saddle. The barrier counts from another minimum of the molecule's, which lies 1.69 eV under the path's start. The molecule rests on another atom than M, and the barrier includes its move from there, where it may split more easily. The products' lowest form is 1.03 eV under the path's own end. M and X stay bonded in the products.", "over_the_free_gas_and_the_bare_film_eV": {"before the top": {"r²SCAN+rVV10": -1.77, "r²SCAN": -1.47, "rev-vdW-DF2": -1.5, "PBE0-D3(BJ)": -1.76}, "top": {"r²SCAN+rVV10": 1.51, "r²SCAN": 1.82, "rev-vdW-DF2": 1.56, "PBE0-D3(BJ)": 1.55}, "products": {"r²SCAN+rVV10": 0.4, "r²SCAN": 0.73, "rev-vdW-DF2": 0.48, "PBE0-D3(BJ)": 0.48}}, "barrier_eV": {"r²SCAN+rVV10": 3.29, "r²SCAN": 3.29, "rev-vdW-DF2": 3.06, "PBE0-D3(BJ)": 3.31}, "r²SCAN+rVV10": {"zero-point_energies_to_add_eV": {"before the top": 0.13, "top": -0.02, "products": 0.08}, "top's_imaginary_wavenumber_with_the_rest_of_the_film_held_per_cm": 433, "bare_film": {"M's_neighbours_Å": "O 1.59, O 1.62, O 1.64, O 1.68", "X's_neighbours_Å": "Si 1.59, Hf 2.01", "angles_at_X_from_M_degrees": [157], "distances_Å": {"M–X": 1.59}, "Bader_charges": {"M": 3.24, "X": -1.49}, "gap_at_Γ_eV": {"r²SCAN+rVV10": 4.79, "PBE0-D3(BJ)": 6.72}}, "before the top": {"distances_Å": {"M–X": 1.59, "M–Y": 3.84, "Y–H": 1.02, "X–H": 3.09}, "Bader_charges": {"M": 3.24, "X": -1.49, "Y": -1.31, "H": 0.45}, "Y's_neighbours_Å": "H 1.02, H 1.02, H 1.03, Hf 2.31", "other_bonds_changed": {"made": {"Hf–N(Y)": 1}}, "gap_at_Γ_eV": {"r²SCAN+rVV10": 4.91, "PBE0-D3(BJ)": 6.84}}, "top": {"distances_Å": {"M–X": 1.72, "M–Y": 1.95, "Y–H": 1.51, "X–H": 1.09}, "Bader_charges": {"M": 3.23, "X": -1.45, "Y": -1.44, "H": 0.62}, "gap_at_Γ_eV": {"r²SCAN+rVV10": 3.46, "PBE0-D3(BJ)": 5.29}}, "products": {"distances_Å": {"M–X": 1.86, "M–Y": 1.88, "Y–H": 3.25, "X–H": 0.97}, "Bader_charges": {"M": 3.2, "X": -1.4, "Y": -1.57, "H": 0.64}, "Y's_neighbours_Å": "H 1.02, H 1.03, Si 1.88, Hf 2.33", "other_bonds_changed": {"made": {"Hf–N(Y)": 1, "Hf–O": 1}}, "gap_at_Γ_eV": {"r²SCAN+rVV10": 4.62, "PBE0-D3(BJ)": 6.57}}, "atoms_about_M_at_the_top_Å": "Si(M) 0.00 0.00 0.00; O 0.69 0.50 1.40; O -0.49 1.12 -1.13; O(X) -0.32 -1.69 0.14; O 1.55 -0.30 -0.86; N(Y) -1.80 0.01 0.75; H(H) -1.24 -1.38 0.62; H -2.53 0.31 0.10; H -1.93 0.50 1.64; Si 0.85 1.98 1.98; O -1.29 -2.04 -2.36; Hf -0.65 -3.57 -0.79; O -2.08 -1.24 3.25; O -2.60 -3.23 -0.34", "rates": {"25 °C": {"log10_prefactor_per_s": 14.9, "log10_rate_once_there_per_s": -40.6, "log10_rate_at_1_bar_per_s": -40.6, "its_range_over_the_methods": [-41.0, -36.8], "free_energy_of_reaction_eV": 0.95}, "400 °C": {"log10_prefactor_per_s": 13.7, "log10_rate_once_there_per_s": -10.9, "log10_rate_at_1_bar_per_s": -10.9, "its_range_over_the_methods": [-11.1, -9.3], "free_energy_of_reaction_eV": 1.56}, "900 °C": {"log10_prefactor_per_s": 13.3, "log10_rate_once_there_per_s": -0.8, "log10_rate_at_1_bar_per_s": -1.3, "its_range_over_the_methods": [-2.4, -1.3], "free_energy_of_reaction_eV": 2.32}}}, "doubts": ["Some of these results are doubtful; see the notes after them."], "notes_on_the_results": {"doubts": ["The path's own end is only 0.06 eV under its top, so the way on to the products' lowest form may pass higher."]}}, {"cell": 3, "atoms_M_and_X": [101, 34], "chosen_for": "a low top", "outcome": "The path has one saddle. The barrier counts from another minimum of the molecule's, which lies 0.39 eV under the path's start. The molecule rests on another atom than M, and the barrier includes its move from there, where it may split more easily. M and X stay bonded in the products.", "over_the_free_gas_and_the_bare_film_eV": {"before the top": {"r²SCAN+rVV10": -1.28, "r²SCAN": -1.0, "rev-vdW-DF2": -1.1, "PBE0-D3(BJ)": -1.24}, "top": {"r²SCAN+rVV10": 0.24, "r²SCAN": 0.53, "rev-vdW-DF2": 0.36, "PBE0-D3(BJ)": 0.2}, "products": {"r²SCAN+rVV10": -0.47, "r²SCAN": -0.17, "rev-vdW-DF2": -0.3, "PBE0-D3(BJ)": -0.5}}, "barrier_eV": {"r²SCAN+rVV10": 1.53, "r²SCAN": 1.53, "rev-vdW-DF2": 1.46, "PBE0-D3(BJ)": 1.44}, "r²SCAN+rVV10": {"zero-point_energies_to_add_eV": {"before the top": 0.14, "top": -0.02, "products": 0.1}, "top's_imaginary_wavenumber_with_the_rest_of_the_film_held_per_cm": 624, "bare_film": {"M's_neighbours_Å": "O 1.60, O 1.61, O 1.61, O 1.68", "X's_neighbours_Å": "Si 1.60, Si 1.68", "angles_at_X_from_M_degrees": [130], "distances_Å": {"M–X": 1.6}, "Bader_charges": {"M": 3.25, "X": -1.63}, "gap_at_Γ_eV": {"r²SCAN+rVV10": 4.79, "PBE0-D3(BJ)": 6.72}}, "before the top": {"distances_Å": {"M–X": 1.61, "M–Y": 4.39, "Y–H": 1.03, "X–H": 2.81}, "Bader_charges": {"M": 3.25, "X": -1.64, "Y": -1.28, "H": 0.46}, "Y's_neighbours_Å": "H 1.02, H 1.03, H 1.03, Hf 2.26", "other_bonds_changed": {"made": {"Hf–N(Y)": 1}}, "gap_at_Γ_eV": {"r²SCAN+rVV10": 4.83, "PBE0-D3(BJ)": 6.77}}, "top": {"distances_Å": {"M–X": 1.85, "M–Y": 1.8, "Y–H": 1.42, "X–H": 1.12}, "Bader_charges": {"M": 3.23, "X": -1.54, "Y": -1.59, "H": 0.6}, "gap_at_Γ_eV": {"r²SCAN+rVV10": 4.87, "PBE0-D3(BJ)": 6.81}}, "products": {"distances_Å": {"M–X": 1.86, "M–Y": 1.71, "Y–H": 2.77, "X–H": 1.0}, "Bader_charges": {"M": 3.23, "X": -1.54, "Y": -1.64, "H": 0.67}, "Y's_neighbours_Å": "H 1.01, H 1.01, Si 1.71", "gap_at_Γ_eV": {"r²SCAN+rVV10": 4.57, "PBE0-D3(BJ)": 6.45}}, "atoms_about_M_at_the_top_Å": "Si(M) 0.00 0.00 0.00; O -1.17 -0.77 -0.82; O 0.25 1.59 -0.27; O 1.28 -0.20 -1.23; N(Y) 0.91 -0.77 1.35; O(X) -1.07 0.38 1.46; H(H) -0.19 -0.10 1.95; H 1.83 -0.40 1.60; H 0.89 -1.78 1.47; Si -2.42 -0.07 2.36; O -2.50 -1.66 2.36; O -3.63 0.82 1.73; O -0.45 2.55 3.22; O -2.00 0.50 3.83", "rates": {"25 °C": {"log10_prefactor_per_s": 15.4, "log10_rate_once_there_per_s": -10.4, "log10_rate_at_1_bar_per_s": -10.4, "its_range_over_the_methods": [-10.5, -8.9], "free_energy_of_reaction_eV": 0.09}, "400 °C": {"log10_prefactor_per_s": 14.1, "log10_rate_once_there_per_s": 2.7, "log10_rate_at_1_bar_per_s": 2.6, "its_range_over_the_methods": [1.3, 3.2], "free_energy_of_reaction_eV": 0.7}, "900 °C": {"log10_prefactor_per_s": 13.7, "log10_rate_once_there_per_s": 7.2, "log10_rate_at_1_bar_per_s": 4.4, "its_range_over_the_methods": [3.2, 4.6], "free_energy_of_reaction_eV": 1.47}}}}], "run_times": ["r²SCAN+rVV10 relaxation of the film alone, in VASP, 3 runs (108 atoms): 361 to 947 s each on 16 vCPUs (AMD EPYC).", "a search for the reaction's paths with the learned potential PET-MAD and D3(BJ), 3 runs (112 atoms): 8,919 to 11,620 s each on 8 vCPUs (AMD EPYC).", "r²SCAN+rVV10 search for the saddle and its two sides, in VASP, with the learned potential PET-MAD choosing the steps, 6 runs (112 atoms): 1,657 to 18,352 s each on 16 vCPUs (AMD EPYC, Intel Xeon).", "r²SCAN+rVV10 relaxation of the products, in VASP, with the learned potential PET-MAD choosing the steps, 6 runs (112 atoms): 227 to 618 s each on 16 vCPUs (AMD EPYC, Intel Xeon).", "r²SCAN+rVV10 relaxation of the film once the gas is taken out, in VASP, with the learned potential PET-MAD choosing the steps, 6 runs (108 atoms): 282 to 1,359 s each on 16 vCPUs (AMD EPYC, Intel Xeon).", "a search for the molecule's other poses with the learned potential PET-MAD and D3(BJ), 6 runs (112 atoms): 84 to 156 s each on 4 vCPUs (AMD EPYC).", "single points in r²SCAN+rVV10, then rev-vdW-DF2, then r²SCAN, then PBE0-D3(BJ), in VASP, 22 runs (4 to 112 atoms): 165 to 3,446 s each on 16 vCPUs (AMD EPYC, Intel Xeon).", "r²SCAN+rVV10 vibrations of the reacting atoms, by finite differences, in VASP, 24 runs (108 to 112 atoms): 620 to 3,464 s each on 16 vCPUs (AMD EPYC, Intel Xeon).", "r²SCAN+rVV10 single points with no spin, opposed spins and as a triplet, in VASP, 12 runs (112 atoms): 1,108 to 3,094 s each on 16 vCPUs (AMD EPYC, Intel Xeon).", "r²SCAN+rVV10 relaxation of the intact molecule, in VASP, with the learned potential PET-MAD choosing the steps (112 atoms): 536 s on 16 vCPUs (AMD EPYC).", "r²SCAN+rVV10 relaxation and vibrations of the free gas, in VASP (4 atoms): 650 s on 16 vCPUs (Intel Xeon)."]}